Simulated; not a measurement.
{"formula": "AgTi(SO4)2", "space_group": "C2/m", "property": "Bader charges", "method": {"name": "r²SCAN+U (U = 1.4 eV on Ti), with Bader's analysis of the density", "program": "our DFT code", "known_error": "In our tests on over 100 crystals, our DFT code's and VASP's mean charges of an element differed by 0.01 e in the median, and by about 0.3 e at most, in perchlorates, where our DFT code's match a calculation with all the electrons."}, "notes": ["A Bader charge is not an oxidation state: in a salt it's usually smaller, and in an alloy it also counts how the atoms share the space.", "Our own script averages the atoms' charges, and gives any maximum of the density on a bond between two like atoms of a non-metal or metalloid to those atoms.", "The remaining notes are on the crystal's structure and ground state.", "r²SCAN+U can choose the wrong magnetic order, or give one to a crystal that really has none.", "A U can give moments to a compound with one d electron that really has none, as it does the metal SrVO₃, and VO₂, whose ions really pair."], "values": {"mean_charges_e": {"Ag": 0.81, "Ti": 2.18, "S": 4.1, "O": -1.4}, "mean_basin_volumes_Å3": {"Ag": 20.1, "Ti": 8.2, "S": 3.5, "O": 15.0}}, "structure": {"cell": {"a": 8.233, "b": 5.297, "c": 7.236, "beta": 90.23}, "sites": [["Ag", "2a", 0, 0, 0], ["Ti", "2c", 0, 0, 0.5], ["S", "4i", 0.3528, 0, 0.2815], ["O", "4i", 0.2378, 0, 0.4388], ["O", "4i", 0.2749, 0, 0.1025], ["O", "8j", 0.0413, 0.2718, 0.6989]], "relaxed_in": "r²SCAN+U (U = 1.4 eV on Ti)", "starting_structure": "a calculated one from the Alexandria database"}, "ground_state": {"method": "r²SCAN+U", "program": "our DFT code", "energy_above_hull_meV_per_atom": 16, "magnetic_order": "antiferromagnetic"}, "run_times": {"this_property": ["Our DFT code, r²SCAN+U single point with Bader charges (24 atoms, 144 k-points, spin-polarised): 95 s on 16 vCPUs (AMD EPYC)."]}}